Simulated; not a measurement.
{"formula": "CaNi2SiP", "space_group": "P4/nmm", "property": "electric field gradients and quadrupole couplings", "method": {"name": "r²SCAN", "program": "our DFT code", "known_error": "In our tests on 74 crystals, 83 quadrupole couplings of various elements lay typically 10% from the measured ones, and within 25% four times in five, though small ones can be far off."}, "notes": ["The gradients are for atoms at rest. Vzz is the tensor's principal value of largest size. A coupling is the size of eQVzz/h, for the isotope's tabulated quadrupole moment Q (Stone, IAEA, INDC(NDS)-0833, 2021). A site's number counts its element's sites in the structure's order."], "caution": "Some of these results are doubtful; see the notes after them.", "structure": {"origin_choice": 2, "cell": {"a": 3.87, "c": 9.582}, "sites": [["Ca", "2c", 0.25, 0.25, 0.2447], ["Ni", "2a", 0.75, 0.25, 0], ["Ni", "2c", 0.25, 0.25, 0.6328], ["Si", "2b", 0.75, 0.25, 0.5], ["P", "2c", 0.25, 0.25, 0.8701]], "relaxed_in": "r²SCAN", "starting_structure": "a calculated one, made by putting other elements into a structure from the Materials Project or the Crystallography Open Database and relaxing it with the learned potential PET-OMat"}, "values": {"sites": {"Ca": {"Vzz_1e21_V_per_m2": 1.03, "asymmetry": 0.0, "Vzz_axis": "along c", "isotope": "43Ca", "quadrupole_coupling_size_MHz": 1.02, "highest_NQR_line_MHz": 0.218}, "Ni1": {"Vzz_1e21_V_per_m2": 0.77, "asymmetry": 0.0, "isotope": "61Ni", "quadrupole_coupling_size_MHz": 3.01, "highest_NQR_line_MHz": 1.5}, "Ni2": {"Vzz_1e21_V_per_m2": -1.1, "asymmetry": 0.0, "isotope": "61Ni", "quadrupole_coupling_size_MHz": 4.29, "highest_NQR_line_MHz": 2.15}, "Si": {"Vzz_1e21_V_per_m2": -3.45, "asymmetry": 0.0}, "P": {"Vzz_1e21_V_per_m2": 0.4, "asymmetry": 0.0}}}, "ground_state": {"method": "r²SCAN", "program": "our DFT code", "energy_above_hull_meV_per_atom": 13, "magnetic_order": "none"}, "notes_on_the_results": {"notes": ["The gradient at Ni1 and Ni2 is less sure than the known error says. In our repeats of gradients over 0.3 × 10²¹ V/m² that passed our other checks, our DFT code's and VASP's sizes differed by over a quarter at 17 of 48 sites of Ni and 12 of 44 of Ir, against 4% of all others.", "At Ni1, Ni2, Si and P, a coarser mesh of k-points may change the gradient by up to a quarter, or by 0.04 × 10²¹ V/m² where it is small."]}, "run_times": {"this_property": ["Our DFT code, r²SCAN single point with electric field gradients (10 atoms, 2,700 k-points): 19 s on 16 vCPUs (AMD EPYC).", "Our DFT code, r²SCAN single point with electric field gradients (10 atoms, 1,296 k-points): 36 s on 4 vCPUs (AMD EPYC).", "Together these used 7.5 vCPU-minutes."]}}